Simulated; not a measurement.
{"series": "Ions by the loss of X from SeX, in the gas", "what_changes": "the ligand X", "about": "These values are gathered from the members' own records, and the series may have further members that aren't given here. A pair of members is compared in the methods that have both. The methods disagree on it if two put it in opposite orders, each by more than any stated margin, and it's otherwise too close to tell if one is within that margin. Signs are counted likewise. A percentage is null where the mean size is within the margin. Agreement between methods doesn't show that they're right.", "quantities": [{"quantity": "the threshold at 0 K of dissociative attachment, with the electron on what is lost, in eV", "methods_and_checks": ["A threshold is the least energy that an electron has to bring for the parts at rest, with no barrier or resonance calculated, and a negative one means that the step gives out energy. Single points in PySCF, in a triple-zeta basis with diffuse functions (quadruple zeta for CCSD(T)), on ωB97X-D3(BJ) structures, with a shared spin–orbit shift and, unless the value is vertical, zero-point energy. A member may never have been made. Each ion has the lowest form that any start reached. Other isomers weren't searched for, and may lie lower. Thresholds of attachment aren't checked against measurements."], "members": [{"member": "e⁻ + SeH → Se + H⁻ (X = H)", "ωB97M-V": 2.43, "PBE0-D3(BJ)": 2.59, "r²SCAN-D4": 2.58, "B2GP-PLYP-D3(BJ)": 2.6, "CCSD(T)": 2.44}, {"member": "e⁻ + SeMe → Se + CH3⁻ (X = Me)", "ωB97M-V": 2.64, "PBE0-D3(BJ)": 2.81, "r²SCAN-D4": 2.75, "B2GP-PLYP-D3(BJ)": 2.65, "CCSD(T)": 2.56}, {"member": "e⁻ + Se(iPr) → Se + iPr⁻ (X = iPr, isopropyl)", "ωB97M-V": 2.83, "PBE0-D3(BJ)": 2.94, "r²SCAN-D4": 2.86, "B2GP-PLYP-D3(BJ)": 2.85, "CCSD(T)": 2.75}, {"member": "e⁻ + Se(CF3) → Se + CF3⁻ (X = CF3, trifluoromethyl)", "ωB97M-V": 0.84, "PBE0-D3(BJ)": 1.1, "r²SCAN-D4": 1.08, "B2GP-PLYP-D3(BJ)": 0.87, "CCSD(T)": 0.81}, {"member": "e⁻ + Se(vinyl) → Se + C2H3⁻ (X = vinyl, vinyl)", "ωB97M-V": 2.5, "PBE0-D3(BJ)": 2.75, "r²SCAN-D4": 2.74, "B2GP-PLYP-D3(BJ)": 2.56, "CCSD(T)": 2.46}, {"member": "e⁻ + Se(SiH3) → Se + SiH3⁻ (X = SiH3, silyl)", "ωB97M-V": 1.74, "PBE0-D3(BJ)": 1.86, "r²SCAN-D4": 1.88, "B2GP-PLYP-D3(BJ)": 1.88, "CCSD(T)": 1.71}, {"member": "e⁻ + Se(SiMe3) → Se + SiMe3⁻ (X = SiMe3, trimethylsilyl)", "ωB97M-V": 2.59, "PBE0-D3(BJ)": 2.73, "r²SCAN-D4": 2.75, "B2GP-PLYP-D3(BJ)": 2.65, "CCSD(T)": 2.47}, {"member": "e⁻ + SeF → Se + F⁻ (X = F)", "ωB97M-V": 0.1, "PBE0-D3(BJ)": 0.17, "r²SCAN-D4": 0.2, "B2GP-PLYP-D3(BJ)": -0.01, "CCSD(T)": 0.02}, {"member": "e⁻ + SeCl → Se + Cl⁻ (X = Cl)", "ωB97M-V": -0.86, "PBE0-D3(BJ)": -0.7, "r²SCAN-D4": -0.72, "B2GP-PLYP-D3(BJ)": -0.9, "CCSD(T)": -0.92}, {"member": "e⁻ + SeBr → Se + Br⁻ (X = Br)", "ωB97M-V": -1.0, "PBE0-D3(BJ)": -0.82, "r²SCAN-D4": -0.83, "B2GP-PLYP-D3(BJ)": -0.99, "CCSD(T)": -1.05}, {"member": "e⁻ + SeI → Se + I⁻ (X = I)", "ωB97M-V": -1.06, "PBE0-D3(BJ)": -0.84, "r²SCAN-D4": -0.85, "B2GP-PLYP-D3(BJ)": -0.98, "CCSD(T)": -1.06}, {"member": "e⁻ + Se(NH2) → Se + NH2⁻ (X = NH2, amido)", "ωB97M-V": 2.08, "PBE0-D3(BJ)": 2.26, "r²SCAN-D4": 2.2, "B2GP-PLYP-D3(BJ)": 2.03, "CCSD(T)": 1.93}, {"member": "e⁻ + Se(NMe2) → Se + NMe2⁻ (X = NMe2, dimethylamido)", "ωB97M-V": 1.99, "PBE0-D3(BJ)": 2.12, "r²SCAN-D4": 2.06, "B2GP-PLYP-D3(BJ)": 2.03, "CCSD(T)": 1.93}, {"member": "e⁻ + Se(OH) → Se + OH⁻ (X = OH, hydroxo)", "ωB97M-V": 1.11, "PBE0-D3(BJ)": 1.25, "r²SCAN-D4": 1.24, "B2GP-PLYP-D3(BJ)": 1.02, "CCSD(T)": 0.99}, {"member": "e⁻ + Se(OMe) → Se + OCH3⁻ (X = OMe, methoxo)", "ωB97M-V": 0.87, "PBE0-D3(BJ)": 0.94, "r²SCAN-D4": 0.94, "B2GP-PLYP-D3(BJ)": 0.86, "CCSD(T)": 0.83}, {"member": "e⁻ + Se(OEt) → Se + OEt⁻ (X = OEt, ethoxo)", "ωB97M-V": 0.79, "PBE0-D3(BJ)": 0.86, "r²SCAN-D4": 0.83, "B2GP-PLYP-D3(BJ)": 0.77, "CCSD(T)": 0.73}, {"member": "e⁻ + Se(SH) → Se + SH⁻ (X = SH, sulfanyl)", "ωB97M-V": 0.42, "PBE0-D3(BJ)": 0.64, "r²SCAN-D4": 0.65, "B2GP-PLYP-D3(BJ)": 0.45, "CCSD(T)": 0.35}], "agreement": {"margin": 0.05, "all methods": {"on_each_member's_sign": {"agree": 16, "disagree": 0, "too_close_to_tell": 1}, "on_each_pair's_order": {"agree": 126, "disagree": 0, "too_close_to_tell": 10}}, "PBE0-D3(BJ) against ωB97M-V": {"on_each_member's_sign": {"agree": 17, "disagree": 0}, "on_each_pair's_order": {"agree": 131, "disagree": 0, "too_close_to_tell": 5}, "mean_difference": 0.156, "mean_absolute_difference_as_percent_of_the_mean_size": 10.3, "mean_absolute_difference_in_changes_between_members_as_percent_of_their_mean_size": 4.5}, "r²SCAN-D4 against ωB97M-V": {"on_each_member's_sign": {"agree": 17, "disagree": 0}, "on_each_pair's_order": {"agree": 130, "disagree": 0, "too_close_to_tell": 6}, "mean_difference": 0.138, "mean_absolute_difference_as_percent_of_the_mean_size": 9.1, "mean_absolute_difference_in_changes_between_members_as_percent_of_their_mean_size": 5.0}, "B2GP-PLYP-D3(BJ) against ωB97M-V": {"on_each_member's_sign": {"agree": 16, "disagree": 0, "too_close_to_tell": 1}, "on_each_pair's_order": {"agree": 128, "disagree": 0, "too_close_to_tell": 8}, "mean_difference": 0.0194, "mean_absolute_difference_as_percent_of_the_mean_size": 3.8, "mean_absolute_difference_in_changes_between_members_as_percent_of_their_mean_size": 5.4}, "CCSD(T) against ωB97M-V": {"on_each_member's_sign": {"agree": 16, "disagree": 0, "too_close_to_tell": 1}, "on_each_pair's_order": {"agree": 128, "disagree": 0, "too_close_to_tell": 8}, "mean_difference": -0.0624, "mean_absolute_difference_as_percent_of_the_mean_size": 4.2, "mean_absolute_difference_in_changes_between_members_as_percent_of_their_mean_size": 3.1}}}, {"quantity": "the threshold at 0 K of dissociative ionisation, in eV", "methods_and_checks": ["A threshold is the least energy that an electron has to bring for the parts at rest, with no barrier or resonance calculated, and a negative one means that the step gives out energy. Single points in PySCF, in a triple-zeta basis with diffuse functions (quadruple zeta for CCSD(T)), on ωB97X-D3(BJ) structures, with a shared spin–orbit shift and, unless the value is vertical, zero-point energy. A member may never have been made. Each ion has the lowest form that any start reached. Other isomers weren't searched for, and may lie lower. The check that follows covers only the members that are marked as within it. On 16 measured thresholds of dissociative ionisation (of halomethanes, three hydrides and three carbonyls), ωB97M-V is off by a mean of 0.25 eV (2.1%), which passes the limit of 3% that was set beforehand, as do its trends."], "members": [{"member": "e⁻ + SeH → Se⁺ + H + 2 e⁻ (X = H)", "ωB97M-V": 12.91, "PBE0-D3(BJ)": 12.9, "r²SCAN-D4": 13.04, "B2GP-PLYP-D3(BJ)": 12.74, "CCSD(T)": 12.76}, {"member": "e⁻ + SeMe → Se⁺ + CH3 + 2 e⁻ (X = Me)", "ωB97M-V": 12.41, "PBE0-D3(BJ)": 12.46, "r²SCAN-D4": 12.4, "B2GP-PLYP-D3(BJ)": 12.23, "CCSD(T)": 12.2}, {"member": "e⁻ + Se(iPr) → Se⁺ + iPr + 2 e⁻ (X = iPr, isopropyl)", "ωB97M-V": 12.24, "PBE0-D3(BJ)": 12.26, "r²SCAN-D4": 12.22, "B2GP-PLYP-D3(BJ)": 12.13, "CCSD(T)": 12.12}, {"member": "e⁻ + Se(CF3) → Se⁺ + CF3 + 2 e⁻ (X = CF3, trifluoromethyl)", "ωB97M-V": 12.39, "PBE0-D3(BJ)": 12.32, "r²SCAN-D4": 12.37, "B2GP-PLYP-D3(BJ)": 12.15, "CCSD(T)": 12.17}, {"member": "e⁻ + Se(vinyl) → Se⁺ + C2H3 + 2 e⁻ (X = vinyl, vinyl)", "ωB97M-V": 12.91, "PBE0-D3(BJ)": 13.0, "r²SCAN-D4": 12.99, "B2GP-PLYP-D3(BJ)": 12.79, "CCSD(T)": 12.72}, {"member": "e⁻ + Se(SiH3) → Se⁺ + SiH3 + 2 e⁻ (X = SiH3, silyl)", "ωB97M-V": 12.9, "PBE0-D3(BJ)": 12.9, "r²SCAN-D4": 12.94, "B2GP-PLYP-D3(BJ)": 12.75, "CCSD(T)": 12.68}, {"member": "e⁻ + Se(SiMe3) → Se⁺ + SiMe3 + 2 e⁻ (X = SiMe3, trimethylsilyl)", "ωB97M-V": 13.22, "PBE0-D3(BJ)": 13.17, "r²SCAN-D4": 13.21, "B2GP-PLYP-D3(BJ)": 13.05, "CCSD(T)": 12.98}, {"member": "e⁻ + SeF → Se⁺ + F + 2 e⁻ (X = F)", "ωB97M-V": 13.15, "PBE0-D3(BJ)": 13.11, "r²SCAN-D4": 13.27, "B2GP-PLYP-D3(BJ)": 12.97, "CCSD(T)": 12.95}, {"member": "e⁻ + SeCl → Se⁺ + Cl + 2 e⁻ (X = Cl)", "ωB97M-V": 12.43, "PBE0-D3(BJ)": 12.54, "r²SCAN-D4": 12.63, "B2GP-PLYP-D3(BJ)": 12.24, "CCSD(T)": 12.19}, {"member": "e⁻ + SeBr → Se⁺ + Br + 2 e⁻ (X = Br)", "ωB97M-V": 11.95, "PBE0-D3(BJ)": 12.17, "r²SCAN-D4": 12.28, "B2GP-PLYP-D3(BJ)": 11.87, "CCSD(T)": 11.8}, {"member": "e⁻ + SeI → Se⁺ + I + 2 e⁻ (X = I)", "ωB97M-V": 11.58, "PBE0-D3(BJ)": 11.85, "r²SCAN-D4": 11.93, "B2GP-PLYP-D3(BJ)": 11.56, "CCSD(T)": 11.47}, {"member": "e⁻ + Se(NH2) → Se⁺ + NH2 + 2 e⁻ (X = NH2, amido)", "ωB97M-V": 12.46, "PBE0-D3(BJ)": 12.52, "r²SCAN-D4": 12.52, "B2GP-PLYP-D3(BJ)": 12.31, "CCSD(T)": 12.24}, {"member": "e⁻ + Se(NMe2) → Se⁺ + NMe2 + 2 e⁻ (X = NMe2, dimethylamido)", "ωB97M-V": 12.16, "PBE0-D3(BJ)": 12.24, "r²SCAN-D4": 12.24, "B2GP-PLYP-D3(BJ)": 12.12, "CCSD(T)": 12.04}, {"member": "e⁻ + Se(OH) → Se⁺ + OH + 2 e⁻ (X = OH, hydroxo)", "ωB97M-V": 12.53, "PBE0-D3(BJ)": 12.55, "r²SCAN-D4": 12.63, "B2GP-PLYP-D3(BJ)": 12.39, "CCSD(T)": 12.36}, {"member": "e⁻ + Se(OMe) → Se⁺ + OCH3 + 2 e⁻ (X = OMe, methoxo)", "ωB97M-V": 12.05, "PBE0-D3(BJ)": 12.04, "r²SCAN-D4": 12.11, "B2GP-PLYP-D3(BJ)": 11.99, "CCSD(T)": 11.97}, {"member": "e⁻ + Se(OEt) → Se⁺ + OEt + 2 e⁻ (X = OEt, ethoxo)", "note": "OEt keeps 1 imaginary mode, of up to 64i cm⁻¹, which pushing the atoms that way didn't remove.", "ωB97M-V": 12.04, "PBE0-D3(BJ)": 12.04, "r²SCAN-D4": 12.11, "B2GP-PLYP-D3(BJ)": 12.01, "CCSD(T)": 11.98}, {"member": "e⁻ + Se(SH) → Se⁺ + SH + 2 e⁻ (X = SH, sulfanyl)", "ωB97M-V": 12.39, "PBE0-D3(BJ)": 12.56, "r²SCAN-D4": 12.64, "B2GP-PLYP-D3(BJ)": 12.26, "CCSD(T)": 12.19}], "agreement": {"margin": 0.05, "all methods": {"on_each_member's_sign": {"agree": 17, "disagree": 0}, "on_each_pair's_order": {"agree": 112, "disagree": 6, "too_close_to_tell": 18}}, "PBE0-D3(BJ) against ωB97M-V": {"on_each_member's_sign": {"agree": 17, "disagree": 0}, "on_each_pair's_order": {"agree": 117, "disagree": 2, "too_close_to_tell": 17}, "mean_difference": 0.0535, "mean_absolute_difference_as_percent_of_the_mean_size": 0.6, "mean_absolute_difference_in_changes_between_members_as_percent_of_their_mean_size": 20.7}, "r²SCAN-D4 against ωB97M-V": {"on_each_member's_sign": {"agree": 17, "disagree": 0}, "on_each_pair's_order": {"agree": 115, "disagree": 5, "too_close_to_tell": 16}, "mean_difference": 0.106, "mean_absolute_difference_as_percent_of_the_mean_size": 0.9, "mean_absolute_difference_in_changes_between_members_as_percent_of_their_mean_size": 24.7}, "B2GP-PLYP-D3(BJ) against ωB97M-V": {"on_each_member's_sign": {"agree": 17, "disagree": 0}, "on_each_pair's_order": {"agree": 120, "disagree": 0, "too_close_to_tell": 16}, "mean_difference": -0.127, "mean_absolute_difference_as_percent_of_the_mean_size": 1.0, "mean_absolute_difference_in_changes_between_members_as_percent_of_their_mean_size": 14.1}, "CCSD(T) against ωB97M-V": {"on_each_member's_sign": {"agree": 17, "disagree": 0}, "on_each_pair's_order": {"agree": 121, "disagree": 0, "too_close_to_tell": 15}, "mean_difference": -0.171, "mean_absolute_difference_as_percent_of_the_mean_size": 1.4, "mean_absolute_difference_in_changes_between_members_as_percent_of_their_mean_size": 12.6}}}, {"quantity": "the threshold at 0 K of dissociative attachment, with the electron on what remains, in eV", "methods_and_checks": ["A threshold is the least energy that an electron has to bring for the parts at rest, with no barrier or resonance calculated, and a negative one means that the step gives out energy. Single points in PySCF, in a triple-zeta basis with diffuse functions (quadruple zeta for CCSD(T)), on ωB97X-D3(BJ) structures, with a shared spin–orbit shift and, unless the value is vertical, zero-point energy. A member may never have been made. Each ion has the lowest form that any start reached. Other isomers weren't searched for, and may lie lower. Thresholds of attachment aren't checked against measurements."], "members": [{"member": "e⁻ + SeH → Se⁻ + H (X = H)", "ωB97M-V": 1.21, "PBE0-D3(BJ)": 1.18, "r²SCAN-D4": 1.2, "B2GP-PLYP-D3(BJ)": 1.18, "CCSD(T)": 1.21}, {"member": "e⁻ + SeMe → Se⁻ + CH3 (X = Me)", "ωB97M-V": 0.71, "PBE0-D3(BJ)": 0.74, "r²SCAN-D4": 0.56, "B2GP-PLYP-D3(BJ)": 0.67, "CCSD(T)": 0.66}, {"member": "e⁻ + Se(iPr) → Se⁻ + iPr (X = iPr, isopropyl)", "ωB97M-V": 0.55, "PBE0-D3(BJ)": 0.54, "r²SCAN-D4": 0.38, "B2GP-PLYP-D3(BJ)": 0.57, "CCSD(T)": 0.57}, {"member": "e⁻ + Se(CF3) → Se⁻ + CF3 (X = CF3, trifluoromethyl)", "ωB97M-V": 0.69, "PBE0-D3(BJ)": 0.59, "r²SCAN-D4": 0.53, "B2GP-PLYP-D3(BJ)": 0.59, "CCSD(T)": 0.62}, {"member": "e⁻ + Se(vinyl) → Se⁻ + C2H3 (X = vinyl, vinyl)", "ωB97M-V": 1.21, "PBE0-D3(BJ)": 1.28, "r²SCAN-D4": 1.15, "B2GP-PLYP-D3(BJ)": 1.23, "CCSD(T)": 1.17}, {"member": "e⁻ + Se(SiH3) → Se⁻ + SiH3 (X = SiH3, silyl)", "ωB97M-V": 1.21, "PBE0-D3(BJ)": 1.18, "r²SCAN-D4": 1.1, "B2GP-PLYP-D3(BJ)": 1.19, "CCSD(T)": 1.13}, {"member": "e⁻ + Se(SiMe3) → Se⁻ + SiMe3 (X = SiMe3, trimethylsilyl)", "ωB97M-V": 1.52, "PBE0-D3(BJ)": 1.45, "r²SCAN-D4": 1.38, "B2GP-PLYP-D3(BJ)": 1.49, "CCSD(T)": 1.44}, {"member": "e⁻ + SeF → Se⁻ + F (X = F)", "ωB97M-V": 1.45, "PBE0-D3(BJ)": 1.39, "r²SCAN-D4": 1.43, "B2GP-PLYP-D3(BJ)": 1.41, "CCSD(T)": 1.41}, {"member": "e⁻ + SeCl → Se⁻ + Cl (X = Cl)", "ωB97M-V": 0.74, "PBE0-D3(BJ)": 0.82, "r²SCAN-D4": 0.79, "B2GP-PLYP-D3(BJ)": 0.68, "CCSD(T)": 0.65}, {"member": "e⁻ + SeBr → Se⁻ + Br (X = Br)", "ωB97M-V": 0.25, "PBE0-D3(BJ)": 0.45, "r²SCAN-D4": 0.44, "B2GP-PLYP-D3(BJ)": 0.31, "CCSD(T)": 0.25}, {"member": "e⁻ + SeI → Se⁻ + I (X = I)", "ωB97M-V": -0.12, "PBE0-D3(BJ)": 0.13, "r²SCAN-D4": 0.1, "B2GP-PLYP-D3(BJ)": 0.0, "CCSD(T)": -0.07}, {"member": "e⁻ + Se(NH2) → Se⁻ + NH2 (X = NH2, amido)", "ωB97M-V": 0.76, "PBE0-D3(BJ)": 0.8, "r²SCAN-D4": 0.68, "B2GP-PLYP-D3(BJ)": 0.75, "CCSD(T)": 0.7}, {"member": "e⁻ + Se(NMe2) → Se⁻ + NMe2 (X = NMe2, dimethylamido)", "ωB97M-V": 0.47, "PBE0-D3(BJ)": 0.52, "r²SCAN-D4": 0.41, "B2GP-PLYP-D3(BJ)": 0.56, "CCSD(T)": 0.49}, {"member": "e⁻ + Se(OH) → Se⁻ + OH (X = OH, hydroxo)", "ωB97M-V": 0.83, "PBE0-D3(BJ)": 0.83, "r²SCAN-D4": 0.8, "B2GP-PLYP-D3(BJ)": 0.83, "CCSD(T)": 0.82}, {"member": "e⁻ + Se(OMe) → Se⁻ + OCH3 (X = OMe, methoxo)", "ωB97M-V": 0.35, "PBE0-D3(BJ)": 0.32, "r²SCAN-D4": 0.27, "B2GP-PLYP-D3(BJ)": 0.43, "CCSD(T)": 0.42}, {"member": "e⁻ + Se(OEt) → Se⁻ + OEt (X = OEt, ethoxo)", "note": "OEt keeps 1 imaginary mode, of up to 64i cm⁻¹, which pushing the atoms that way didn't remove.", "ωB97M-V": 0.35, "PBE0-D3(BJ)": 0.32, "r²SCAN-D4": 0.27, "B2GP-PLYP-D3(BJ)": 0.45, "CCSD(T)": 0.43}, {"member": "e⁻ + Se(SH) → Se⁻ + SH (X = SH, sulfanyl)", "ωB97M-V": 0.7, "PBE0-D3(BJ)": 0.84, "r²SCAN-D4": 0.8, "B2GP-PLYP-D3(BJ)": 0.7, "CCSD(T)": 0.64}], "agreement": {"margin": 0.05, "all methods": {"on_each_member's_sign": {"agree": 16, "disagree": 1}, "on_each_pair's_order": {"agree": 112, "disagree": 5, "too_close_to_tell": 19}}, "PBE0-D3(BJ) against ωB97M-V": {"on_each_member's_sign": {"agree": 16, "disagree": 1}, "on_each_pair's_order": {"agree": 116, "disagree": 2, "too_close_to_tell": 18}, "mean_difference": 0.0294, "mean_absolute_difference_as_percent_of_the_mean_size": 9.3, "mean_absolute_difference_in_changes_between_members_as_percent_of_their_mean_size": 20.8}, "r²SCAN-D4 against ωB97M-V": {"on_each_member's_sign": {"agree": 16, "disagree": 1}, "on_each_pair's_order": {"agree": 115, "disagree": 4, "too_close_to_tell": 17}, "mean_difference": -0.0347, "mean_absolute_difference_as_percent_of_the_mean_size": 13.0, "mean_absolute_difference_in_changes_between_members_as_percent_of_their_mean_size": 24.9}, "B2GP-PLYP-D3(BJ) against ωB97M-V": {"on_each_member's_sign": {"agree": 16, "disagree": 0, "too_close_to_tell": 1}, "on_each_pair's_order": {"agree": 120, "disagree": 0, "too_close_to_tell": 16}, "mean_difference": 0.00941, "mean_absolute_difference_as_percent_of_the_mean_size": 6.3, "mean_absolute_difference_in_changes_between_members_as_percent_of_their_mean_size": 13.9}, "CCSD(T) against ωB97M-V": {"on_each_member's_sign": {"agree": 17, "disagree": 0}, "on_each_pair's_order": {"agree": 122, "disagree": 0, "too_close_to_tell": 14}, "mean_difference": -0.02, "mean_absolute_difference_as_percent_of_the_mean_size": 6.3, "mean_absolute_difference_in_changes_between_members_as_percent_of_their_mean_size": 12.2}}}]}